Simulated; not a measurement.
{"formula": "Mo2Cu3Ga8", "space_group": "I-43d", "property": "Bader charges", "method": {"name": "r²SCAN, with Bader's analysis of the density", "program": "our DFT code", "known_error": "In our tests on over 100 crystals, our DFT code's and VASP's mean charges of an element differed by 0.01 e in the median, and by about 0.3 e at most, in perchlorates, where our DFT code's match a calculation with all the electrons."}, "notes": ["A Bader charge is not an oxidation state: in a salt it's usually smaller, and in an alloy it also counts how the atoms share the space.", "Our own script averages the atoms' charges, and gives any maximum of the density on a bond between two like atoms of a non-metal or metalloid to those atoms.", "Electrons between the atoms, as in an electride, count as an atom's unless the density has a maximum there."], "structure": {"cell": {"a": 11.901}, "sites": [["Mo", "16c", 0.0208, 0.0208, 0.0208], ["Cu", "24d", 0.0196, 0, 0.25], ["Ga", "16c", 0.145, 0.145, 0.145], ["Ga", "48e", 0.1098, 0.378, 0.8778]], "relaxed_in": "r²SCAN", "starting_structure": "a calculated one from the Materials Project"}, "values": {"mean_charges_e": {"Mo": 0.12, "Cu": -0.28, "Ga": 0.07}, "mean_basin_volumes_Å3": {"Mo": 16.1, "Cu": 14.0, "Ga": 17.1}}, "ground_state": {"method": "r²SCAN", "program": "our DFT code", "energy_above_hull_meV_per_atom": 0, "magnetic_order": "none"}, "run_times": {"this_property": ["Our DFT code, r²SCAN single point with Bader charges (52 atoms, 5×5×5 k-mesh): 76 s on 16 vCPUs (AMD EPYC)."]}}